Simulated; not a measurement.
{"formula": "NiCo2Se4", "space_group": "Fd-3m", "property": "orbital make-up of the electronic states", "method": {"name": "r²SCAN, with Löwdin's projections of the states", "program": "our DFT code", "known_error": "In our tests on 61 crystals, our DFT code and VASP agreed within 0.05 eV on a centre and 1 point on a share nine times in ten, but another choice of orbitals often changes a share by 10 to 60% of itself, and typically moves a centre by 0.1 eV, or by 0.3 for an early metal's d and 0.7 for a metal's p."}, "notes": ["Our DFT code projects the states on free atoms' orbitals, made orthogonal by Löwdin's method, and our own script averages over energy, so counts and shares are approximate.", "A shell's centre is the mean energy of the middle 80% of its filled states, over all its element's atoms, and its marks are the means around their 10% and 90% points. Its count includes its share of the bonds, so a formally empty shell has one too.", "Energies are from the Fermi level, and states are counted down to −12 eV, or −17 for Se 4p. A shell may have gaps between its marks, so its centre is a mean and needn't be a level. Weight in a distant band can pull a mark far out, and the centre too.", "Densities of states are of both spins, and are converged to about 5%, except beside narrow peaks and in dips. Those at the Fermi level are averaged over about 0.1 eV, so beside a steep edge they take in its tail.", "The rest of the states lies in shells that aren't named, such as most elements' outer s, or in no orbital, as between the atoms. Most metals' empty p shells aren't projected on, so their neighbours' counts and shares take in part of that weight.", "These states are calculated without spin–orbit coupling, which would split Se 4p."], "caution": "The crystal's structure or ground state is in some doubt; see the notes after the results.", "structure": {"origin_choice": 2, "cell": {"a": 9.825}, "sites": [["Ni", "8a", 0.125, 0.125, 0.125], ["Co", "16d", 0.5, 0.5, 0.5], ["Se", "32e", 0.2589, 0.2589, 0.2589]], "relaxed_in": "r²SCAN", "starting_structure": "a calculated one from the Alexandria database"}, "values": {"filled_shells": {"Ni 3d": {"electrons_per_atom": 8.8, "centre_eV": -1.74, "lower_mark_eV": -3.9, "upper_mark_eV": -0.6}, "Co 3d": {"electrons_per_atom": 7.8, "centre_eV": -1.79, "lower_mark_eV": -4.0, "upper_mark_eV": -0.7}, "Se 4p": {"electrons_per_atom": 4.4, "centre_eV": -4.05, "lower_mark_eV": -6.2, "upper_mark_eV": -1.3}}, "states_at_the_fermi_level_per_eV_per_atom": 0.37, "mean_states_per_eV_per_atom_in_ranges_from_the_fermi_level": {"−1.5 to 0 eV": 1.37, "−0.3 to 0 eV": 0.56, "0 to 0.3 eV": 0.48, "0 to 1.5 eV": 0.45}, "shares_at_the_fermi_level_percent": {"Se 4p": 40, "Co 3d": 30, "Ni 3d": 24, "the rest": 5}, "states_at_the_fermi_level_per_eV_per_atom_of_its_element": {"Ni 3d": 0.62, "Co 3d": 0.38, "Se 4p": 0.26}}, "ground_state": {"method": "r²SCAN", "program": "our DFT code", "energy_above_hull_meV_per_atom": 0, "magnetic_order": "none"}, "notes_on_the_results": {"notes": ["Within 1.5 eV of the Fermi level the density of states, per eV and atom and averaged over about 0.1 eV, is highest (3.06) at −1.20 eV. It stays above half of that from −1.78 to −0.98 eV, which reaches beyond those 1.5 eV. Within 1.5 eV of the Fermi level it is lowest (0.18) at +0.75 eV.", "The remaining notes are on the crystal's structure and ground state.", "Learned potentials relaxed some other structures of this formula and put them higher, and DFT didn't calculate them, so one may still be lower."]}, "run_times": {"this_property": ["Our DFT code, r²SCAN single point with density of states (14 atoms, 6×6×6 k-mesh, 12×12×12 k-mesh for the density of states): 13 s on 16 vCPUs (AMD EPYC)."]}}